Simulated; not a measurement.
{"material": "amorphous Si₆₈Ca₃₂ oxide", "nominal_atomic_percent": {"Ca": 11.94, "O": 62.69, "Si": 25.37}, "how_its_cells_were_made": "The learned potential PET-MAD-S 1.6 cooled 6 melts of about 100 atoms (starting temperature 3700 to 4500 K) at 81 to 98 K/ps, with its pressure corrected to DFT's, to 45% of their starting temperature, and then to 300 K in a few ps. VASP, in r²SCAN+rVV10 without spin, then relaxed each glass's atoms and volume at 0 K. Springs kept the hot anions from pairing. So fast a quench leaves more disorder than a real glass has, and the composition may really crystallise or unmix.", "cell": "Number 2 of 6. One cell's values scatter about the glass's.", "atoms_in_the_cell": {"Ca": 12, "O": 64, "Si": 26}, "structure": {"method": "A learned potential's quench, last relaxed in r²SCAN+rVV10 by our DFT code.", "cubic_cell_side_angstrom": 11.279, "positions_angstrom": {"Ca": [[5.77, 4.14, 6.94], [7.44, 9.55, 6.65], [9.28, 0.99, 7.16], [11.14, 8.99, 8.48], [9.72, 4.75, 8.16], [2.44, 7.1, 2.48], [7.4, 6.85, 4.37], [1.55, 6.02, 6.46], [7.78, 0.83, 0.79], [1.63, 10.17, 3.23], [7.3, 8.98, 1.94], [4.21, 1.11, 6.44]], "O": [[6.27, 8.92, 4.72], [9.02, 8.11, 3.24], [10.53, 6.93, 7.71], [1.62, 1.72, 7.01], [8.84, 10.17, 8.51], [8.93, 3.1, 6.69], [0.57, 3.59, 4.42], [7.34, 5.2, 2.37], [3.56, 4.98, 7.3], [8.23, 9.87, 11.27], [2.93, 3.27, 3.28], [2.02, 8.26, 6.91], [2.14, 10.75, 5.82], [6.6, 11.12, 2.39], [2.16, 5.67, 4.26], [5.33, 2.17, 3.02], [5.18, 9.59, 0.23], [2.18, 10.89, 8.38], [10.83, 7.58, 5.18], [0.33, 6.13, 11.27], [4.46, 0.68, 9.13], [9.63, 5.41, 5.85], [2.41, 3.22, 9.0], [2.9, 10.81, 10.94], [7.19, 4.76, 5.36], [0.48, 4.12, 7.45], [6.17, 1.66, 7.53], [5.83, 7.22, 2.62], [9.44, 0.25, 2.56], [11.1, 10.93, 7.2], [6.65, 9.05, 9.26], [1.9, 5.87, 9.13], [5.27, 7.18, 10.4], [3.42, 8.85, 4.58], [4.97, 5.28, 0.99], [8.36, 7.68, 6.26], [4.07, 9.29, 9.17], [9.21, 3.5, 4.09], [2.89, 6.61, 0.11], [4.46, 9.84, 6.48], [8.95, 2.9, 9.77], [4.79, 11.18, 4.32], [8.49, 11.07, 5.28], [7.7, 4.78, 11.12], [11.2, 3.61, 11.1], [6.28, 2.65, 10.04], [0.75, 0.07, 1.72], [11.24, 2.03, 9.05], [1.13, 4.77, 2.04], [9.77, 5.03, 1.52], [0.55, 8.15, 2.87], [3.07, 9.13, 1.81], [4.55, 2.94, 5.39], [4.22, 4.85, 9.86], [5.02, 4.81, 3.51], [4.08, 0.24, 1.82], [8.21, 2.8, 1.41], [10.16, 1.15, 0.12], [1.19, 8.3, 10.03], [7.04, 0.3, 9.77], [7.38, 4.6, 8.54], [10.7, 9.97, 4.21], [10.54, 1.27, 4.71], [10.89, 2.39, 2.34]], "Si": [[10.6, 2.71, 3.9], [10.73, 0.9, 1.68], [2.89, 9.27, 6.13], [1.71, 4.32, 3.53], [7.83, 10.11, 9.75], [4.35, 5.99, 10.98], [5.29, 8.75, 10.09], [5.77, 5.65, 2.34], [3.38, 10.74, 9.43], [1.3, 0.13, 7.09], [11.24, 4.85, 0.9], [8.65, 4.12, 5.49], [3.03, 4.73, 8.77], [8.28, 4.36, 1.34], [1.53, 6.83, 10.41], [10.52, 8.36, 3.75], [1.1, 2.84, 8.11], [9.66, 11.23, 4.2], [4.47, 3.31, 3.84], [3.76, 10.21, 0.91], [5.28, 0.57, 2.86], [10.39, 2.42, 10.4], [5.98, 1.34, 9.09], [7.48, 3.77, 9.88], [4.89, 9.62, 4.84], [9.8, 6.98, 6.29]]}}, "density": {"method": "The volume that VASP's r²SCAN+rVV10 gave after the learned potential's quench.", "known_error": "It was 4% from the measured density (root mean square) in 45 oxide glasses and dense films.", "g_per_cm3": 2.59}, "thermal_conductivity": {"method": "Calculated by the harmonic theory of Allen and Feldman, in r²SCAN+rVV10 without spin, by our plane-wave PAW DFT code. That relaxed the cell's atoms again at its volume, to 0.003 eV/Å, and found its force constants by perturbation theory, at 500 eV and Γ. They were interpolated to 4×4×4 wavevectors, with the long-ranged forces of the Born charges. A mode's diffusivity sums its couplings to the others by the heat flux, and we gave that sum's delta function a Gaussian's standard deviation of 1.3 meV, which is four spacings of the lower half of the modes. The modes have Bose–Einstein statistics, and the structure is frozen at every temperature. Anharmonicity, the long free paths of sound waves, any electrons' heat and a film's interfaces are left out.", "known_error": "It usually reads low, and it failed its check on films. For about 55 bulk oxide glasses at room temperature, it gave a median 0.8 of the measured value, and 0.65 to 1.1 for eight in ten. About a quarter of those were measured as diffusivities, which we multiplied by our own heat capacities. For 19 oxide and nitride films the median was 0.8 too, but that range was 0.5 to 1.6, and it predicted the changes between one laboratory's films no better than assuming none. In–Zn and In–Ga–Zn oxides read 0.45 to 0.75, and no oxide of Hf or Zr could be checked. Other temperatures are nearly unchecked, and the cold values can be much lower still, as Si₃N₄'s was at 100 K.", "cautions": ["Some of these results are doubtful; see the notes after them."], "at_300_k_w_per_m_k": 0.762, "along_x_y_and_z_at_300_k_w_per_m_k": [0.764, 0.803, 0.72], "by_temperature_w_per_m_k": {"100 K": 0.423, "150 K": 0.561, "200 K": 0.652, "250 K": 0.715, "300 K": 0.762, "400 K": 0.827, "500 K": 0.868, "600 K": 0.895}, "notes_on_the_results": {"cautions": ["In this cell, some interpolated modes away from Γ are imaginary, and are left out."]}}, "dielectric_response": {"method": "Perturbation theory in r²SCAN+rVV10 by our DFT code, on a shifted 2×2×2 mesh, with the ions' part from the harmonic modes at Γ. One soft mode can dominate that part in a cell.", "known_error": "These weren't themselves checked against measurements. In 356 oxide cells both constants were a median 2% above those of a method in VASP, whose static constant erred by about 25% against measured oxides. That one was 1.6 to 1.8 times too high for five of nine films with much La or Zr, and only 0.4 to 0.6 of the four highest measured constants, those of Nb₂O₅, SrTa₂O₆, LaLuO₃ and a bismuth borate.", "electronic_dielectric_constant": 2.47, "static_dielectric_constant": 6.56, "mean_born_charges_e": {"Ca": 2.35, "O": -1.69, "Si": 3.08}}, "run_times": ["r²SCAN+rVV10 relaxation, perturbation theory with a field and Allen–Feldman sums in our DFT code (102 atoms): 575 s on 16 vCPUs (AMD EPYC)."]}